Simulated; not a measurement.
{"formula": "CaLaFe2O6", "space_group": "Pmn2_1", "property": "orbital make-up of the electronic states", "method": {"name": "r²SCAN+U (U = 2.5 eV on Fe), with Löwdin's projections of the states", "program": "our DFT code", "known_error": "In our tests on eleven compounds of Cr to Ni, VASP's U, which acts on other orbitals than our DFT code's, gave the d states 1 to 9 points more of the valence edge, in one made the lowest empty state another band's, and moved the d states' centre up by up to 0.4 eV and the anion's p down by up to 0.6 in the five where those were compared, while another choice of orbitals often changes a share by 10 to 60% of itself."}, "notes": ["Our DFT code projects the states on free atoms' orbitals, made orthogonal by Löwdin's method, and our own script averages over energy, so counts and shares are approximate.", "A shell's centre is the mean energy of the middle 80% of its filled states, over all its element's atoms, and its marks are the means around their 10% and 90% points. Its count includes its share of the bonds, so a formally empty shell has one too.", "What a shell has below the lowest energy that is counted, as in the 2s bands of N, O and F, is left out, so its count can be short.", "Energies are from the Fermi level, and states are counted down to −12 eV. A shell may have gaps between its marks, so its centre is a mean and needn't be a level. Weight in a distant band can pull a mark far out, and the centre too.", "The U lowers the filled states of the shell that it acts on and raises the empty ones, so these figures depend on its size.", "Densities of states are of both spins, and are converged to about 5%, except beside narrow peaks and in dips. Those at the Fermi level are averaged over about 0.1 eV, so beside a steep edge they take in its tail.", "The rest of the states lies in shells that aren't named, such as most elements' outer s, or in no orbital, as between the atoms. Most metals' empty p shells aren't projected on, so their neighbours' counts and shares take in part of that weight.", "The empty d shell of Ca is projected on for the shares, and not for the counts.", "The d shells of Ca and La are wide enough to take in part of the neighbours' states, so their weight in the filled states and at the Fermi level can be too high.", "The f shell of La is empty in the free atom, so its count is mixed in from other states, and its weight in the filled states and at the Fermi level depends much on the projection.", "The remaining notes are on the crystal's structure and ground state.", "r²SCAN+U can choose the wrong magnetic order, or give one to a crystal that really has none."], "caution": "The crystal's structure or ground state is in some doubt; see the notes after the results.", "values": {"filled_shells": {"La 5d": {"electrons_per_atom": 1.2, "centre_eV": -3.63, "lower_mark_eV": -5.9, "upper_mark_eV": -2.0}, "La 4f": {"electrons_per_atom": 0.2, "centre_eV": -2.66, "lower_mark_eV": -5.1, "upper_mark_eV": -1.5}, "Fe 3d": {"electrons_per_atom": 5.6, "centre_eV": -6.45, "lower_mark_eV": -7.8, "upper_mark_eV": -2.7}, "O 2p": {"electrons_per_atom": 5.0, "centre_eV": -3.1, "lower_mark_eV": -5.8, "upper_mark_eV": -1.4}}, "states_at_the_fermi_level_per_eV_per_atom": 0.12, "mean_states_per_eV_per_atom_in_ranges_from_the_fermi_level": {"−1.5 to 0 eV": 0.25, "−0.3 to 0 eV": 0.11, "0 to 0.3 eV": 0.13, "0 to 1.5 eV": 0.13}, "shares_at_the_fermi_level_percent": {"O 2p": 72, "Fe 3d": 23, "La 5d": 1, "the rest": 4}, "states_at_the_fermi_level_per_eV_per_atom_of_its_element": {"Ca 3d": 0.005, "La 5d": 0.007, "La 4f": 0.005, "Fe 3d": 0.14, "O 2p": 0.15}}, "structure": {"cell": {"a": 7.706, "b": 5.479, "c": 5.45}, "sites": [["Ca", "2a", 0, 0.2104, 0], ["La", "2a", 0, 0.7232, 0.4864], ["Fe", "4b", 0.2493, 0.2505, 0.4914], ["O", "2a", 0, 0.2612, 0.5667], ["O", "2a", 0, 0.7657, 0.9279], ["O", "4b", 0.2105, 0.4638, 0.2057], ["O", "4b", 0.216, 0.9698, 0.2707]], "relaxed_in": "r²SCAN+U (U = 2.5 eV on Fe)", "starting_structure": "a calculated one from the Materials Project"}, "ground_state": {"method": "r²SCAN+U", "program": "our DFT code", "energy_above_hull_meV_per_atom": 8, "magnetic_order": "ferromagnetic", "kind_of_order_is_decided_in_this_method": false}, "notes_on_the_results": {"notes": ["Within 1.5 eV of the Fermi level the density of states, per eV and atom and averaged over about 0.1 eV, is highest (0.91) at the lower end of that range. Within 1.5 eV of the Fermi level it is lowest (0.044) at +0.90 eV.", "The remaining notes are on the crystal's structure and ground state.", "The magnetic order is undecided, since the lowest states are too close to rank with confidence.", "The electrons with a U may settle in several states, and this is the lowest that a search found in this cell.", "The crystal comes out as a metal with its U, which suits insulators: a U favours moments, and an order of charges or orbitals that would open a gap can be missed."]}, "run_times": {"this_property": ["Our DFT code, r²SCAN+U single point with density of states, 2 runs (20 atoms, 245 k-points, 1,296-point k-mesh for the density of states, spin-polarised): 3.2 min each on 16 vCPUs (AMD EPYC).", "Of these, the runs added for the analysis of the shells (methods run: r²SCAN+U) used 51 vCPU-minutes.", "Of these, the runs added for the analysis of the Fermi level (methods run: r²SCAN+U) used 51 vCPU-minutes.", "A calculation may also rest on runs that weren't added for it."]}}